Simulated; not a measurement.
{"formula": "Tl3BiSb2Te6", "space_group": "C2/m", "property": "electric field gradients and quadrupole couplings", "method": {"name": "r²SCAN+rVV10", "program": "dft", "known_error": "These runs use's own PAW data, which differ from the ground state's."}, "notes": ["Spin–orbit coupling is left out, which can move the gradients at and beside Tl, Bi, Sb and Te. In our tests it moved some heavy elements' by next to nothing, and Bi's in Bi₂Se₃ by over half.", "We haven't compared a gradient at Tl1 and Tl2 with measurement, so the known error doesn't cover it.", "The remaining notes are on the crystal's structure and ground state.", "The ground state's two gaps alone don't show whether spin–orbit coupling has inverted the bands.", "Without spin–orbit coupling, the gap in r²SCAN+rVV10 of a compound of Pb, Bi or Po can be far wider than the real one, as it is in PbTe and Bi₂Te₃.", "With spin–orbit coupling a gap in r²SCAN+rVV10 is usually too narrow, unless the bands are inverted, so it needn't be nearer the real one than the gap without."], "structure": {"cell": {"a": 7.736, "b": 13.395, "c": 8.231, "beta": 108.23}, "sites": [["Tl", "2a", 0, 0, 0], ["Tl", "4g", 0, 0.3366, 0], ["Bi", "2d", 0, 0.5, 0.5], ["Sb", "4h", 0, 0.1671, 0.5], ["Te", "4i", 0.2342, 0, 0.7206], ["Te", "8j", 0.244, 0.3305, 0.7233]], "relaxed_in": "r²SCAN+rVV10", "starting_structure": "a calculated one from the Alexandria database"}, "values": {"sites": {"Tl1": {"Vzz_1e21_V_per_m2": -5.1, "asymmetry": 0.03}, "Tl2": {"Vzz_1e21_V_per_m2": -4.93, "asymmetry": 0.01}, "Bi": {"Vzz_1e21_V_per_m2": -1.48, "asymmetry": 0.16, "Vzz_axis": "along c", "isotope": "209Bi", "quadrupole_coupling_size_MHz": 15.1, "highest_NQR_line_MHz": 2.51}, "Sb": {"Vzz_1e21_V_per_m2": -0.71, "asymmetry": 0.09, "isotope": "121Sb", "quadrupole_coupling_size_MHz": 9.35, "highest_NQR_line_MHz": 2.8}, "Te1": {"Vzz_1e21_V_per_m2": -3.49, "asymmetry": 0.69}, "Te2": {"Vzz_1e21_V_per_m2": -3.44, "asymmetry": 0.47}}}, "ground_state": {"method": "r²SCAN+rVV10", "program": "dft", "energy_above_hull_meV_per_atom": 1, "magnetic_order": "none"}, "notes_on_the_results": {"notes": ["The gradients are for atoms at rest. Vzz is the tensor's principal value of largest size. A coupling is the size of eQVzz/h, for the isotope's tabulated quadrupole moment Q (Stone, IAEA, INDC(NDS)-0833, 2021, and for Bi arXiv:2503.19488). A site's number counts its element's sites in the structure's order.", "By Löwdin's projections in the DFT code, Bi's p orbital along the axis of Vzz holds 0.85 electrons, and the two across it 0.86 each on average. These counts move charge from anions to cations, so they compare only between sites with like neighbours, and to about 0.03 electron. In our tests an imbalance of under 0.2 electron followed the gradient poorly."]}, "run_times": {"this_property": ["r²SCAN+rVV10 single point with electric field gradients (12 atoms, 480 k-points): 33 s on 16 vCPUs (Intel Xeon).", "r²SCAN+rVV10 single point with electric field gradients on a coarser k-mesh as a check (12 atoms, 240 k-points): 78 s on 4 vCPUs (Intel Xeon).", "r²SCAN+rVV10 single point (12 atoms, 100 k-points): 16 s on 16 vCPUs (AMD EPYC).", "Together these used 18 vCPU-minutes."]}}